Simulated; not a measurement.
{"formula": "Sc5Ge2Se2", "space_group": "Cmce", "property": "electric field gradients and quadrupole couplings", "method": {"name": "r²SCAN", "program": "dft", "known_error": "In our tests on 74 crystals, none a known magnet or with a U, 83 quadrupole couplings lay typically 10% from the measured ones, but small ones can be far off, and in four salts with nearly degenerate d orbitals Fe's Mössbauer splittings were mostly 1.6 to 3 times too large."}, "notes": ["The gradients are for atoms at rest. Vzz is the tensor's principal value of largest size. A coupling is the size of eQVzz/h, for the isotope's tabulated quadrupole moment Q (Stone, IAEA, INDC(NDS)-0833, 2021). A site's number counts its element's sites in the structure's order.", "The gradients are those of the magnetic state, whose order, uneven filling of the orbitals or slight distortion can give a site a gradient or an asymmetry that the structure's symmetry forbids. Where it makes a site's atoms differ, the largest is given. An NQR line leaves out the hyperfine field of that order, which would split it."], "caution": "Some of these results are doubtful; see the notes after them.", "values": {"sites": {"Sc1": {"Vzz_1e21_V_per_m2": 4.39, "asymmetry": 0.12, "Vzz_axis": "along a (towards a neighbouring Se)", "isotope": "45Sc", "quadrupole_coupling_size_MHz": 23.4, "highest_NQR_line_MHz": 5.0}, "Sc2": {"Vzz_1e21_V_per_m2": -1.44, "asymmetry": 0.86, "Vzz_axis": "at 35° to its shortest bond (to Ge)", "isotope": "45Sc", "quadrupole_coupling_size_MHz": 7.68, "highest_NQR_line_MHz": 1.52}, "Ge": {"Vzz_1e21_V_per_m2": 7.06, "asymmetry": 0.06, "isotope": "73Ge", "quadrupole_coupling_size_MHz": 33.5, "highest_NQR_line_MHz": 5.58}, "Se": {"Vzz_1e21_V_per_m2": 1.94, "asymmetry": 0.12}}}, "structure": {"cell": {"a": 13.629, "b": 7.232, "c": 7.224}, "sites": [["Sc", "4a", 0, 0, 0], ["Sc", "16g", 0.133, 0.1638, 0.3361], ["Ge", "8f", 0, 0.1367, 0.6354], ["Se", "8d", 0.2027, 0, 0]], "relaxed_in": "r²SCAN", "starting_structure": "a calculated one from the Alexandria database"}, "ground_state": {"method": "r²SCAN", "program": "dft", "energy_above_hull_meV_per_atom": 75, "magnetic_order": "ferromagnetic"}, "notes_on_the_results": {"notes": ["At Ge and Se, a coarser mesh of k-points may change the gradient by up to a quarter, or by 0.04 × 10²¹ V/m² where it is small.", "Where the asymmetry is near 1, Vzz's sign and axis say little.", "The remaining notes are on the crystal's structure and ground state.", "DFT often gives a metal weak moments that the real one lacks, so this one's may not be real."]}, "run_times": {"this_property": ["r²SCAN single point with electric field gradients, 2 runs (18 atoms, spin-polarised): 63 s (560 k-points) and 66 s (256 k-points) on 16 vCPUs (AMD EPYC)."]}}